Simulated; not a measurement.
{"formula": "CH3N5OZn", "space_group": "Pbcm", "property": "effective masses", "method": {"name": "r²SCAN+rVV10 without spin–orbit coupling or phonons, as the bare bands' conductivity masses, averaged over each edge's carriers at 300 K", "program": "The DFT code and BoltzTraP2 26.3.1"}, "notes": ["The layers lie in the bc plane.", "A carrier's mass is the harmonic mean over directions.", "The distance to the next band is the least at one k-point, among the states within 0.1 eV of the edge.", "Coordinates of k are in the reciprocal axes of the conventional cell.", "The remaining notes are on the crystal's structure and ground state.", "The gap in r²SCAN+rVV10 is typically 20 to 30% too narrow, by our tests."], "caution": "Some of these results are doubtful; see the notes after them.", "structure": {"cell": {"a": 6.252, "b": 10.347, "c": 6.512}, "sites": [["Zn", "4d", 0.25, 0.2135, 0.25], ["C", "4d", 0.0489, 0.4753, 0.25], ["O", "4c", 0.4008, 0.25, 0], ["N", "4d", 0.0192, 0.3467, 0.25], ["N", "4d", 0.1441, 0.0333, 0.25], ["N", "4d", 0.1959, 0.828, 0.25], ["N", "4d", 0.2372, 0.5357, 0.25], ["N", "4d", 0.2912, 0.9378, 0.25], ["H", "4c", 0.5545, 0.25, 0], ["H", "4d", 0.2415, 0.6337, 0.25], ["H", "4d", 0.3769, 0.4854, 0.25]], "relaxed_in": "r²SCAN+rVV10", "starting_structure": "a measured one from the Crystallography Open Database"}, "values": {"electron_mass_mₑ": 3.1, "electron_masses_by_direction_mₑ": {"along c": 2.4, "along a": 3.4, "along b": 3.7}, "electron_mass_within_layers_mₑ": 2.9, "electron_density_of_states_mass_mₑ": 2.9, "effective_density_of_conduction_states_at_300_K_per_cm3": 1.3e+20, "conduction_bottom_at": "zone-boundary point k = (0.5, 0, 0)", "distance_to_the_next_conduction_band_eV": 0.02, "hole_mass_mₑ": 4.5, "hole_masses_by_direction_mₑ": {"along c": 2.1, "along a": 6.6, "along b": 28}, "hole_mass_within_layers_mₑ": 3.9, "hole_density_of_states_mass_mₑ": 5.2, "effective_density_of_valence_states_at_300_K_per_cm3": 3e+20, "valence_top_at": "zone-boundary point k = (0.5, 0, 0)", "distance_to_the_next_valence_band_eV": 0.0}, "ground_state": {"method": "r²SCAN+rVV10", "program": "dft", "energy_above_hull_meV_per_atom": 152, "magnetic_order": "none"}, "notes_on_the_results": {"on_the_method": {"known_error": "We have no test on bands as narrow as its electrons' and holes', whose masses depend strongly on the functional, and whose real carriers often hop as small polarons."}}, "run_times": {"this_property": ["r²SCAN+rVV10 single point with band energies, 6 runs (44 atoms, 24 k-points): from 10 s (bands at 26 k-points) to 47 s (bands at 320 k-points) on 16 vCPUs (AMD EPYC), summing to 2.9 min.", "BoltzTraP2, band interpolation and Boltzmann transport (44 atoms, 8 bands, 333 irreducible k-points): 9 s on 4 vCPUs (AMD EPYC).", "Together these used 47 vCPU-minutes."]}}